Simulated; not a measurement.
{"formula": "Ir", "space_group": "Fm-3m", "property": "dilute substitutional solute", "of": {"solute": "Rh"}, "method": {"name": "r²SCAN supercell, relaxed in a fixed cell and corrected for its strain", "program": "dft", "known_error": "In pure non-magnetic metals, plain r²SCAN missed 22 measured heats of solution by 0.13 eV on average and up to 0.5, 32 changes of volume by 0.6 Å³ and up to 3.8, with transition metals' the worst, and 18 bindings with a vacancy by 0.07 eV and up to 0.2, and all three heats at saturation were 0.3 to 0.7 eV too high."}, "notes": ["One atom of Rh took the place of one of Ir in a supercell of 48 atoms that repeats every 9.4 Å, and the atoms were relaxed in the fixed cell.", "No site between the atoms was calculated. Each relaxation kept its starting symmetry, so a lower form with less would have been missed. Zero-point motion and the entropy of vibrations are left out.", "The values leave out spin–orbit coupling."], "caution": "The crystal's structure or ground state is in some doubt; see the notes after the results.", "structure": {"cell": {"a": 3.844}, "sites": [["Ir", "4a", 0, 0, 0]], "relaxed_in": "r²SCAN", "starting_structure": "a measured one from the Crystallography Open Database"}, "values": {"replaces": "Ir", "heat_of_solution_from_its_element_eV": -0.09, "heat_of_solution_at_saturation_eV": 0.02, "change_of_volume_Å3_per_solute_atom": -0.5, "strongest_binding_with_a_neighbouring_vacancy_eV": -0.04}, "ground_state": {"method": "r²SCAN", "program": "dft", "energy_above_hull_meV_per_atom": 0, "magnetic_order": "none"}, "notes_on_the_results": {"notes": ["Its heat of solution is −0.09 eV, counted from fcc Rh (space group Fm-3m), so dissolving it gives off heat. At saturation the heat is 0.02 eV, with a chemical potential, counted from the element at 0 K, of −0.11 eV for Rh, in equilibrium with solid RhIr₈ from Alexandria. That heat depends on how stable solid RhIr₈ really is, for which only a predicted structure was used. With little or no cost even then, it may dissolve far beyond the dilute limit, or form a compound that isn't listed.", "Relaxing moves the nearest atoms: 12 Ir by under 0.01 Å on average. By the cell's stress and the host's bulk modulus, each atom of Rh would shrink the crystal by 0.5 Å³, or 4% of a mean atom's volume. The Rh has next to no moment.", "Its binding energy with a vacancy of Ir at 2.72 Å is −0.04 eV, so they repel. There the Rh moves 0.03 Å towards the empty site. That is counted from the solute and the vacancy in cells of their own, with every cell corrected for its strain.", "The remaining notes are on the crystal's structure and ground state.", "Learned potentials relaxed some other structures of this formula and put them higher, and DFT didn't calculate them, so one may still be lower."]}, "run_times": {"this_property": ["Choice of a supercell: 4 s on 16 vCPUs (AMD EPYC).", "r²SCAN single point, 3 runs (1 atom, 10,368 k-points): 27 to 28 s each on 4 vCPUs (AMD EPYC), summing to 82 s.", "r²SCAN single point, 7 runs: from 52 s (48 atoms, 3×3×3 k-mesh, spin-polarised) to 5.8 min (47 atoms, 6×6×6 k-mesh) on 16 vCPUs (AMD EPYC), summing to 17 min.", "r²SCAN relaxation in a fixed cell, 6 runs (3×3×3 k-mesh): from 27 s (48 atoms, 3 steps) to 70 s (47 atoms, 5 steps) on 16 vCPUs (AMD EPYC), summing to 4.3 min.", "Together these used 5.9 vCPU-hours.", "Its runs, timed or not, include those on the perfect crystal, but not any shared ones behind its elements' energies and its competing phases."]}}